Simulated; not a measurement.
{"what": "One Ar atom of 25 eV hits Si₀.₅Ge₀.₅(100), with OH on each dimer's Si and H on its Ge, on alternate sides of the row, along the normal, as an ion from a plasma would", "aimed_at": "a point 0.1 Å from the highest Si atom", "series": "Other records change one of the energy, the projectile, the angle, the aim and the surface.", "method": "Born–Oppenheimer dynamics on r²SCAN forces from plane-wave PAW DFT in VASP, at a cutoff of 400 eV, with the PAW files Si_GW, Ge_d, H_GW, O_GW_new and Ar_GW, the Γ point, Gaussian smearing of 0.08 eV and no dipole correction. Our script moved the atoms by velocity Verlet, with a varying time step. The slab was relaxed in r²SCAN, to forces of 0.04 eV/Å, and starts at rest, with no thermal or zero-point motion. The Ar arrives as a neutral atom with 25 eV far from the surface, and stands for an ion that has been neutralised on its way in. The atoms at the slab's back are on weak springs, with friction and a mass of at least 16 daltons, so that they take up the shock as a deep solid would. Atoms over 6.3 Å to the side of the first contact have a weaker friction, which takes up what would have spread sideways, unless the projectile has touched them or they're off their sites. Spin-polarised states are tried as atoms come loose. They're also tried every 70 steps while a bond is broken. From 234 fs on, up to 32 more trials come every four steps while a recoil of B, C, N, O, S, Se, Mo or W that has been torn from its bonds has no moment, or has come back with a high spin (when a lower one is tried), and up to 20 of them every ten steps while a bond is broken and there's no spin. A torn recoil counts as loose. If a trial's state is lower, and the atom or group that gains the moment is loose, that gets the difference back as motion, having been pulled back by too high a state. Otherwise the difference is lost. Whatever comes clear of the slab is taken out of the cell, and its energy is corrected for the rest of its way by calculating it and the slab apart. The run ends 60 fs after the last atom had 1 eV or was on its way out, or at a limit of time or steps. It goes on for up to 510 fs after the hardest collision while a halogen, or a projectile heavier than He, is driven in and most of the energy is potential, since it may then rebound. If a bond has changed, an atom other than H is over 2 Å from its place, or the slab has gained or lost an atom, it's then relaxed with its back held, which is a sudden quench.", "surface": "The slab was cut from the bulk crystal, with 7 atomic layers and an H-capped back. The lowest 2 layers and their H are held. The best arrangements from annealing with the learned potential PET-MAD-S were at most 0.01 eV lower in DFT. The alloy is one random arrangement, with each layer half Ge and every dimer Si–Ge, whereas Ge gathers at a real face. For this impact it was repeated sideways, to 2 times the area. The cell is Ge₅₆Si₅₆O₈H₄₈, over 245 Å², and 11.2 Å thick. Here only 64 atoms count as its back, and the rest are free.", "known_errors": "This is one trajectory, and no yield or mean. The first collision changes smoothly with the aim and the energy, but what leaves and what damage stays can change wholly with a shift of a few tenths of an Å, as a real surface's vibrations would bring. The surface is undamaged, where one under a plasma is soon disordered. The electrons stay in their ground state, so an ion's neutralisation energy and any heating of the electrons are left out. Along the part of its path that lies no more than 1 Å outside the slab, Lindhard and Scharff's formula puts the projectile's loss to them at 0.7 eV (3% of its energy), which is only a rough guide for so slow an atom. The usual cells' sizes and frictions were tested with the learned potential NEP89 and a ZBL repulsion, on 780 impacts of Ar at 25 to 75 eV on 13 surfaces, against cells of about 800 to 1,500 atoms, which for the amorphous ones were wider but no deeper. The projectile's fate was the same in 97%, and the energy that it kept differed by a mean 0.4% of the impact's. Where either cell lost an atom off its top, both lost as many in about 70%. The counts of broken bonds differed by 28% of their mean. This sort of impact hasn't been checked against measurements.", "doubts": ["Some of these results are doubtful; see the notes after them."], "depths": "Depths count down from the host's top, which is the highest atom of its own elements in the slab at rest, outside any loose molecule, and are negative above that. Bonds are judged by distance.", "first_atoms_near_the_line_of_flight_in_r²SCAN": [{"atom": "H", "depth_Å": -2.06, "off_the_line_by_Å": 0.77, "bonded_to": "1 O", "its_shortest_bond_Å": 0.97, "Bader_charge_e": 0.71}, {"atom": "O", "depth_Å": -1.5, "off_the_line_by_Å": 0.62, "bonded_to": "1 Si and 1 H", "its_shortest_bond_Å": 0.97, "Bader_charge_e": -1.51}, {"atom": "Si", "depth_Å": 0.04, "off_the_line_by_Å": 0.1, "bonded_to": "3 Ge and 1 O", "its_shortest_bond_Å": 1.66, "Bader_charge_e": 1.18}, {"atom": "Ge", "depth_Å": 1.22, "off_the_line_by_Å": 1.97, "bonded_to": "3 Ge and 1 Si", "its_shortest_bond_Å": 2.38, "Bader_charge_e": -0.16}], "outcome_in_r²SCAN": "The Ar is reflected, and keeps 1.36 eV (5.4% of its energy). Nothing else leaves within 411 fs. Once relaxed, atoms of the slab that have moved by over 1 Å: 1 O and 2 H (the deepest began 1.5 Å above the host's top). The furthest move is 8.75 Å. Bonds between its remaining atoms that are broken: 1 Si–O, 1 O–H and 1 Si–Si. New ones: 2 Si–O and 2 Si–H (1.57 to 1.63 Å).", "the_trajectory_in_r²SCAN": {"fs": 411, "steps": 397, "the_projectile's_greatest_depth_Å": -0.97, "its_closest_approaches_Å": {"Ge": 2.18, "H": 1.64, "O": 1.69, "Si": 2.3}, "falls_to_a_lower_electronic_state": ["0.03 eV at 127 fs", "0.01 eV at 323 fs"], "what_came_clear": [{"what": "Ar", "through": "the top", "clear_after_fs": 252, "kinetic_energy_far_away_eV": 1.36, "degrees_from_the_normal": 20, "turned_by_degrees": 160, "cost_of_the_rest_of_its_way_when_taken_out_eV": 0.01}], "greatest_kinetic_energy_of_one_of_the_slab's_atoms_eV": {"Si": {"in_the_trajectory": 2.11, "from_a_head-on_collision_of_two_free_atoms": 24.24}, "Ge": {"in_the_trajectory": 2.53, "from_a_head-on_collision_of_two_free_atoms": 22.89}, "O": {"in_the_trajectory": 12.17, "from_a_head-on_collision_of_two_free_atoms": 20.42}, "H": {"in_the_trajectory": 2.78, "from_a_head-on_collision_of_two_free_atoms": 2.4}}, "where_the_energy_is_at_the_end_eV": {"the_motion_of_all_that_left": 1.36, "the_motion_of_all_that_stayed": 6.53, "potential_energy": 9.14, "taken_up_by_friction": 8.62, "lost_in_changes_of_electronic_state": 0.04, "lost_by_the_total's_error": -0.69}, "some_steps": {"columns": ["fs", "the projectile's depth, Å", "its kinetic energy, eV", "its nearest atom, Å", "the slab's kinetic energy, eV", "the potential energy, eV"], "rows": [[1.2, -4.93, 25.01, "H 2.97", 0.0, -0.01], [7.1, -4.28, 24.92, "H 2.35", 0.0, 0.08], [13.0, -3.63, 23.69, "H 1.80", 0.06, 1.25], [20.1, -2.93, 15.73, "O 1.72", 2.58, 6.72], [22.0, -2.77, 12.94, "O 1.69", 4.42, 7.68], [29.0, -2.33, 7.34, "O 2.00", 13.67, 4.04], [40.3, -1.78, 5.68, "Si 2.36", 14.15, 5.28], [54.5, -1.24, 2.33, "Ge 2.25", 12.15, 10.69], [117.8, -1.31, 0.94, "H 3.01", 9.28, 14.4], [172.3, -2.25, 1.16, "H 2.65", 5.96, 16.08], [197.0, -2.8, 1.29, "H 2.66", 6.18, 14.99], [244.8, -3.94, 1.37, "H 3.22", 7.83, 12.02], [285.5, null, null, null, 9.08, 9.73], [406.8, null, null, null, 6.66, 9.1]]}}, "the_hardest_collision": {"about": "The step with the greatest force on the projectile, before anything had left. Its potential energy counts from the slab at rest and the projectile far away, and is a single point in each method on r²SCAN's structures. ", "fs": 22.0, "depth_Å": -2.77, "nearest_atom": "O", "distance_Å": 1.69, "r²SCAN_force_eV_per_Å": 21.8, "the_projectile's_kinetic_energy_eV": 12.94, "potential_energy_eV": {"r²SCAN": 7.68, "r²SCAN+rVV10": 7.58, "PBEsol": 7.2, "RPBE": 7.95}, "the_methods'_spread": "0.75 eV, which is 3% of the impact's energy", "potential_energy_in_tests_eV": {"r²SCAN with more k-points": 7.68}}, "afterwards": {"about": "The slab was relaxed in r²SCAN to forces of 0.07 eV/Å, which can leave a few tenths of an eV of strain. The lasting energy is that of this slab, and of each atom or group that was taken out, relaxed and at rest, over the untouched slab's and the free projectile's. The other methods' are single points on r²SCAN's structures. One k-point couples the damage to its periodic images, so each method's value includes +0.19 eV, by which a shifted 2×2 mesh changes r²SCAN's on the same structures.", "methods_on_its_sign": "they agree", "starting_places_with_no_like_atom_within_1_Å": "1 O and 2 H", "the_furthest_moves_of_over_1_Å": ["H from 0.77 0.01 2.06 to 2.13 -3.47 -5.85", "O from 0.23 -0.58 1.50 to 1.15 -1.25 -4.54", "H from 1.03 5.61 1.91 to 0.15 4.53 2.02"]}, "tests": [{"test": "The whole impact again in PBEsol, on the slab relaxed in that at the same lattice", "outcome": "The Ar is reflected, and keeps 1.00 eV (4.0% of its energy). Nothing else leaves within 399 fs. Once relaxed, atoms of the slab that have moved by over 1 Å: 1 O and 3 H (the deepest began 1.4 Å above the host's top), of which 1 took a like atom's place. The furthest move is 13.63 Å. Bonds between its remaining atoms that are broken: 1 Ge–Ge, 1 Ge–H, 1 Si–O, 1 O–H and 1 Si–Si. New ones: 2 Ge–H, 2 Si–O and 1 Si–H (1.51 to 1.67 Å).", "the_projectile's_greatest_depth_Å": -0.92, "the_fastest_recoil_eV": 12.14}, {"test": "The whole impact again in RPBE, on the slab relaxed in that at the same lattice", "outcome": "The Ar is reflected, and keeps 1.40 eV (5.6% of its energy). Nothing else leaves within 447 fs. Once relaxed, atoms of the slab that have moved by over 1 Å: 1 O and 3 H (the deepest began 1.4 Å above the host's top). The furthest move is 7.86 Å. Bonds between its remaining atoms that are broken: 2 Ge–Si, 1 Si–O, 1 O–H and 1 Ge–Ge. New ones: 2 Ge–H, 1 Ge–O, 1 Si–O and 1 Si–H (1.64 to 1.80 Å).", "the_projectile's_greatest_depth_Å": -0.97, "the_fastest_recoil_eV": 11.73}], "starting_structure": {"about": "36 atoms at and beneath the first contact, relaxed in r²SCAN. All places are in Cartesian Å, with x and y from the aim, and z from the host's top. The line of flight crosses x = y = 0 at z = -0.04.", "cell": [[11.067, 11.067, 0.0], [-11.067, 11.067, 0.0], [0.0, 0.0, 25.2]], "r²SCAN_gap_on_these_k-points_eV": 1.34, "atoms": ["H 0.77 0.01 2.06", "H -4.51 0.12 1.92", "H 1.03 -5.45 1.91", "H 1.03 5.61 1.91", "O 0.23 -0.58 1.50", "O -5.09 -0.50 1.46", "H -2.46 -3.07 1.45", "O 0.44 5.01 1.43", "H 3.27 -3.57 1.42", "H 3.09 2.49 1.41", "H -2.25 2.07 1.38", "Ge -2.87 -2.72 0.00", "Ge 3.71 -3.90 -0.02", "Si -0.09 -0.03 -0.04", "Ge 2.69 2.84 -0.04", "Ge -1.82 1.71 -0.06", "Si -4.59 -0.96 -0.06", "Si 0.92 4.56 -0.09", "Ge 4.65 -1.98 -1.21", "Ge 1.74 0.92 -1.22", "Ge -3.79 -4.62 -1.22", "Si -0.86 3.55 -1.25", "Ge -1.00 -1.84 -1.31", "Si 4.52 3.70 -1.33", "Si -3.64 0.79 -1.33", "Si 1.90 -4.77 -1.35", "Ge -2.29 5.00 -2.53", "Ge 3.16 -0.57 -2.55", "Si 0.47 -3.30 -2.59", "Ge 0.43 2.26 -2.78", "Si -2.34 -0.52 -2.80", "Si 1.80 -1.93 -4.03", "Si 1.84 3.64 -4.10", "Si -3.69 -1.90 -4.09", "Ge -0.96 0.84 -4.17", "Si 0.49 -0.54 -5.46"]}, "notes_on_the_results": {"doubts": ["The total energy rose by up to 0.70 eV (3% of the impact's energy)."]}, "run_times": ["r²SCAN relaxation in VASP (168 atoms): 2,464 s on 32 vCPUs (AMD EPYC).", "single points of a free atom or molecule in VASP, in several spin states (r²SCAN) (1 atoms): 32 s on 16 vCPUs (AMD EPYC).", "a leg of a r²SCAN trajectory in VASP, 13 runs (169 atoms): 4,895 to 7,544 s each on 32 vCPUs (AMD EPYC, Intel Xeon).", "r²SCAN relaxation in VASP, after an impact (168 atoms): 9,357 s on 32 vCPUs (Intel Xeon).", "single points in VASP (r²SCAN, r²SCAN+rVV10, PBEsol, RPBE), 3 runs (168 to 169 atoms): 530 to 941 s each on 32 vCPUs (AMD EPYC, Intel Xeon).", "single points of a free atom or molecule in VASP, in several spin states (r²SCAN, r²SCAN+rVV10, PBEsol, RPBE) (1 atoms): 54 s on 16 vCPUs (AMD EPYC).", "single point in VASP (r²SCAN), 3 runs (168 to 169 atoms): 570 to 981 s each on 32 vCPUs (AMD EPYC, Intel Xeon).", "r²SCAN single point in VASP, with Bader's charges by critic2 (168 atoms): 486 s on 32 vCPUs (AMD EPYC).", "PBEsol relaxation in VASP (168 atoms): 757 s on 32 vCPUs (AMD EPYC).", "single points of a free atom or molecule in VASP, in several spin states (PBEsol) (1 atoms): 13 s on 16 vCPUs (AMD EPYC).", "a leg of a PBEsol trajectory in VASP, 4 runs (169 atoms): 4,333 to 7,327 s each on 32 vCPUs (AMD EPYC).", "PBEsol relaxation in VASP, after an impact (168 atoms): 3,231 s on 32 vCPUs (AMD EPYC).", "RPBE relaxation in VASP (168 atoms): 1,816 s on 32 vCPUs (AMD EPYC).", "single points of a free atom or molecule in VASP, in several spin states (RPBE) (1 atoms): 24 s on 16 vCPUs (AMD EPYC).", "a leg of a RPBE trajectory in VASP, 4 runs (169 atoms): 4,837 to 7,311 s each on 32 vCPUs (AMD EPYC, Intel Xeon).", "RPBE relaxation in VASP, after an impact (168 atoms): 2,077 s on 32 vCPUs (AMD EPYC)."]}